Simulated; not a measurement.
{"formula": "Sr2F5", "space_group": "Ibam", "property": "magnetic moments under pressure", "method": {"name": "r²SCAN, from cells of slightly less and more volume with the shape and atoms relaxed, at 0 K", "program": "dft", "known_error": "In our tests of r²SCAN on three strongly magnetic metals, the net moment's fall with pressure was within 12% of the measured one in two of them, but three times too small in YFe₂, and in 29 crystals whose d ln m/d ln V was 1 or more, another meta-GGA found no magnetic order in half, and typically differed by a factor of two in the rest."}, "notes": ["The remaining notes are on the crystal's structure and ground state.", "Without a U, r²SCAN can turn an insulating oxide or halide with moments into a metal.", "r²SCAN can give a metal moments that are too large, or that the real one lacks, and can choose the wrong order."], "caution": "The crystal's structure or ground state is in some doubt; see the notes after the results.", "structure": {"cell": {"a": 6.52, "b": 12.836, "c": 4.68}, "sites": [["Sr", "8j", 0.2294, 0.3831, 0], ["F", "4a", 0, 0, 0.25], ["F", "8g", 0, 0.2337, 0.25], ["F", "8j", 0.1442, 0.5771, 0]], "relaxed_in": "r²SCAN", "starting_structure": "a calculated one from the Alexandria database"}, "values": {"log_moment_slope_with_log_volume": 0.06, "hydrostatic_bulk_modulus_GPa": 73.0}, "ground_state": {"method": "r²SCAN", "program": "dft", "energy_above_hull_meV_per_atom": 32, "magnetic_order": "ferromagnetic", "kind_of_order_is_decided_in_this_method": false}, "notes_on_the_results": {"notes": ["With 2% less and more volume (steps of 0.02 in ln V), and the shape and atoms relaxed, in the same magnetic order, the pressure changes by +1.53 and −1.39 GPa, which is a bulk modulus of 73.0 GPa. Each 1% of volume changes a by 0.32%, b by 0.47% and c by 0.22%.", "The integral of the spin density's size, which is 0.16 μB per atom, changes by −0.13% when squeezed and by +0.12% when stretched, so d ln m/d ln V is 0.06. The net moment doesn't change.", "The remaining notes are on the crystal's structure and ground state.", "The magnetic order is undecided, since the lowest states are too close to rank with confidence."]}, "run_times": {"this_property": ["r²SCAN relaxation in a fixed cell, 6 runs (14 atoms, 480 k-points, spin-polarised): from 19 s (2 steps) to 38 s (4 steps) on 16 vCPUs (AMD EPYC), summing to 2.8 min."]}}